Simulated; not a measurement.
{"formula": "Cs5KBi2", "space_group": "P-6m2", "property": "refractive index and optical absorption", "method": {"name": "r²SCAN+rVV10 by independent particles, moved to HSE06's gap, without excitons, local fields, phonons or spin–orbit coupling", "program": "dft", "known_error": "In our test on PbTe, whose gap spin–orbit coupling nearly closes, this method falsely made it a solar cell of 28% efficiency."}, "notes": ["If p, d or f levels of Bi form a band edge, spin–orbit coupling mixes them, which can brighten a weak or forbidden transition, though not one that parity forbids, and can shrink the spread between polarisations.", "The remaining notes are on the crystal's structure and ground state.", "Without spin–orbit coupling, the gap in r²SCAN+rVV10 of a compound of Pb, Bi or Po can be far wider than the real one, as it is in PbTe and Bi₂Te₃."], "caution": "Some of these results are doubtful; see the notes after them.", "values": {"refractive_index_at_long_wavelengths": 2.77, "electronic_permittivity": 7.66, "refractive_index_at_589_nm": 2.22, "refractive_index_at_589_nm_by_polarisation": {"across c": 1.95, "along c": 2.75}, "birefringence_at_long_wavelengths": 0.096, "birefringence_at_589_nm": 0.801, "abbe_number": null, "onset_of_direct_absorption_at_1_per_μm_eV": 0.71, "onset_above_band_gap_eV": 0.44, "onset_of_direct_absorption_at_10_per_μm_eV": 1.28, "direct_absorption_at_589_nm_per_μm": 30, "efficiency_of_an_ideal_solar_cell_0.5_μm_thick_by_direct_absorption_percent": 3.0}, "structure": {"cell": {"a": 6.49, "c": 11.88}, "sites": [["Cs", "1a", 0, 0, 0], ["Cs", "2h", "1/3", "2/3", 0.3337], ["Cs", "2i", "2/3", "1/3", 0.1647], ["K", "1b", 0, 0, 0.5], ["Bi", "1c", "1/3", "2/3", 0], ["Bi", "1f", "2/3", "1/3", 0.5]], "relaxed_in": "r²SCAN+rVV10", "starting_structure": "a calculated one from the Open Quantum Materials Database"}, "ground_state": {"method": "r²SCAN+rVV10", "program": "dft", "energy_above_hull_meV_per_atom": 24, "magnetic_order": "none"}, "notes_on_the_results": {"notes": ["Spin–orbit coupling takes much of HSE06's gap, so this spectrum, which lacks it, may be far from the real one.", "Every transition is moved up by 0.19 eV, which makes the least direct gap 0.60 eV, as in HSE06. The band gap in HSE06 is 0.27 eV, and without phonons nothing is absorbed between the two.", "The transition across r²SCAN+rVV10's least direct gap, at Γ, is weak: its Kane energy 2|p|²/m is 0.91 eV, as a mean over polarisations (0.01 across c and 2.7 along c). That is summed over the 3 transitions within about 0.03 eV of the lowest. The first transition at that point whose mean Kane energy is 1 eV or more lies 0.33 eV higher.", "Some polarisation reaches 1 per μm at 0.61 eV, and at 0.94 eV all of them do, a spread of 0.33 eV. By axis, it is first reached at 0.94 eV across c and 0.61 eV along c.", "Up to 8 eV, the mean ε₂, smoothed by 0.1 eV, has peaks of 7.3 at 2.0 eV, 8.1 at 2.8 eV and 8.5 at 3.3 eV.", "Light of 589 nm lies above the direct gap, so the index there is the real part of a complex one, which we haven't tested and which can change fast with the wavelength. The mean index doesn't rise from 656 nm to 486, where it is 3.08 and 3.02, so it has no Abbe number.", "Sunlight (AM1.5G) offers 69.0 mA/cm² above the band gap of 0.27 eV, of which a film 500 nm thick on a mirror, with no reflection at its front, absorbs 58.0 by direct transitions. With only the radiative loss of a perfect absorber with that gap, a film's efficiency would be 3.0%.", "Spin–orbit coupling, which is left out, leaves little or no band gap, and may move the onsets too. A solar cell's efficiency could be far from this one.", "The onsets share the error of HSE06's gap. In our tests on 27 semiconductors to which it gave under 1 eV, HSE06 missed the measured gap by 0.2 eV on average.", "The remaining notes are on the crystal's structure and ground state.", "Spin–orbit coupling takes the ground state's density of states at the Fermi level from 0.00 to 0.17 per eV per atom."]}, "run_times": {"this_property": ["HSE06 single point with band energies, 2 runs (8 atoms, 75 k-points): 25 s (bands at 5 k-points) and 52 s (bands at 3 k-points) on 16 vCPUs.", "r²SCAN+rVV10 single point with independent-particle optics (8 atoms, 196 k-points, 112 bands, k·p interpolation between the k-points): 93 s on 4 vCPUs (Intel Xeon).", "r²SCAN+rVV10 single point with independent-particle optics (8 atoms, 196 k-points, 1 k-point for the optics, 13 empty bands): 33 s on 4 vCPUs (Intel Xeon).", "Together these used 29 vCPU-minutes."]}}